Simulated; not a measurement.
{"formula": "Rb2KAlP2", "space_group": "Ibam", "property": "relaxed structure and formation energy", "method": {"name": "r²SCAN+rVV10", "program": "dft"}, "notes": ["A learned potential took the relaxation's first steps, and DFT finished it. No distortion of lower symmetry was looked for, except any that an order of spins or orbitals brings, so the crystal may be unstable against one.", "The hull is built from a list of measured and predicted phases of these elements, in the same method. Most of those were relaxed by a learned potential and then loosely by DFT, which in a few left the potential's cell as it was.", "The formation energy is relative to bcc Rb, bcc K, fcc Al and black P (measured enthalpies usually start from red P or else from white P, which lies higher).", "Our list of phases has no other structure of this formula, so none was compared.", "The gap in r²SCAN+rVV10 is typically 20 to 30% too narrow, by our tests."], "values": {"formation_energy_eV_per_atom": -0.632, "energy_above_hull_meV_per_atom": 0, "cohesive_energy_eV_per_atom": 2.87, "band_gap_eV": 1.24, "gap_is_direct": true, "least_direct_gap_eV": 1.24, "density_g_per_cm3": 2.78, "volume_Å3_per_atom": 29.72, "magnetic_order": "none", "dimensions_of_bonding": 3, "is_polar": false, "nearest_neighbours_Å": {"Al–P": 2.45, "K–P": 3.18, "Rb–P": 3.33}, "neighbours": {"Rb": "4 P (1 at 3.33 and 3 at 3.53 Å) and 2 Al at 3.54 Å [RbP₄, with angles of 75, 114, 125 and 133°; 1 more P at 3.94 Å]", "K": "4 P at 3.18 Å [KP₄, with angles of 81, 119 and 132°]", "Al": "4 P at 2.45 Å [AlP₄ tetrahedron, angles 97 to 117°]", "P": "2 Al at 2.45 Å (83° apart), 2 K at 3.18 Å and 4 Rb (1 at 3.33 and 3 at 3.53 Å)"}, "shortest_distances_of_other_pairs_Å": {"K–K": 3.23, "Al–Al": 3.23, "Rb–K": 3.69, "K–Al": 3.74, "Rb–Rb": 3.87}, "lowest_mixture_of_other_formulas": [{"formula": "Rb3Al2P3", "space_group": "P2_1/m", "share_of_atoms": 0.444, "formation_energy_eV_per_atom": -0.727, "structure_is_by_analogy": true}, {"formula": "K6AlP3", "space_group": "P2_1/m", "share_of_atoms": 0.278, "formation_energy_eV_per_atom": -0.549, "structure_is_by_analogy": true}, {"formula": "Rb6AlP3", "space_group": "P2_1/m", "share_of_atoms": 0.278, "formation_energy_eV_per_atom": -0.518, "structure_is_by_analogy": true}], "energy_above_that_mixture_meV_per_atom": -12}, "structure": {"cell": {"a": 7.476, "b": 14.751, "c": 6.467}, "sites": [["Rb", "8j", 0.2312, 0.3214, 0], ["K", "4a", 0, 0, 0.25], ["Al", "4b", 0.5, 0, 0.25], ["P", "8j", 0.1759, 0.5869, 0]], "relaxed_in": "r²SCAN+rVV10", "before_relaxation": {"source": "a calculated one, made by putting other elements into a structure from the Materials Project or the Crystallography Open Database and relaxing it with the learned potential PET-OMat", "space_group": "Ibam", "cell": {"a": 7.678, "b": 15.127, "c": 6.557}, "sites": [["Rb", "8j", 0.2127, 0.3206, 0], ["K", "4a", 0, 0, 0.25], ["Al", "4b", 0.5, 0, 0.25], ["P", "8j", 0.1754, 0.5841, 0]]}}, "notes_on_the_results": {"notes": ["Through its 4 P, Al shares edges with 2 Al. That count leaves out Rb and K.", "The relaxed crystal is itself among the listed phases, one from Alexandria.", "No moments survive from a start with parallel spins.", "The band gap is direct, at Γ."], "on_the_method": {"known_error": "On compounds with a large volume per atom in our tests, it missed measured formation enthalpies by 0.06 eV per atom and volumes by 1.7% on average. Its competing phases and elements may have used any of our builds. Put on one zero, their energies agreed within 0.13 meV per atom in nine of ten, but about one magnetic run in fifty ended in another state."}}, "run_times": {"relaxation_and_ground_state": ["The learned potential PET-MAD, first guess at the structure, which DFT may not use (12 atoms): 12 s on 4 vCPUs (Intel Xeon).", "r²SCAN+rVV10 single point, 2 runs (12 atoms): 26 s (120 k-points) and 33 s (32 k-points, spin-polarised) on 4 vCPUs (Intel Xeon).", "r²SCAN+rVV10 relaxation (12 atoms, 32 k-points, 6 steps): 7 s on 16 vCPUs (AMD EPYC).", "r²SCAN+rVV10 single point with band energies (12 atoms, 32 k-points, bands at 60 k-points): 5 s on 16 vCPUs (AMD EPYC).", "r²SCAN+rVV10 single point with band energies (12 atoms, 32 k-points, bands at 9 k-points): 17 s on 4 vCPUs (Intel Xeon).", "Together these used 9.1 vCPU-minutes."]}}